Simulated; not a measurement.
{"formula": "LaTaPt2Sn2", "space_group": "Pmn2_1", "property": "spin–orbit splittings at the band edges", "method": {"name": "r²SCAN with spin–orbit coupling", "program": "dft", "known_error": "In our tests on 11 semiconductors with no atom heavier than tellurium, r²SCAN's split-off energies were typically 5% under the measured ones (in Carrier and Wei, arXiv:cond-mat/0403409), while its gaps are usually too narrow, and its spin splittings have had only one test against measurement (Sakano et al., arXiv:1205.3005)."}, "notes": ["The bands, and so the gap, were made self-consistent with spin–orbit coupling, with no atom moved.", "Coordinates of k are in the reciprocal axes of the conventional cell.", "The remaining notes are on the crystal's structure and ground state.", "In an intermetallic compound, boride, carbide or silicide of a transition metal, the gap in r²SCAN can be too wide as well as too narrow."], "values": {"r²SCAN_gap_without_the_coupling_eV": 0.7, "r²SCAN_gap_with_the_coupling_eV": 0.64, "valence_top_at": "near k = (0.19, 0.5, 0)", "conduction_bottom_at": "near k = (0.46, 0, 0)", "valence_spin_splitting_meV": 130, "conduction_spin_splitting_meV": 54, "conduction_spin_splitting_coefficient_α_eV_Å": 0.45}, "structure": {"cell": {"a": 4.542, "b": 9.38, "c": 6.595}, "sites": [["La", "2a", 0, 0.1172, 0], ["Ta", "2a", 0, 0.6151, 0.002], ["Pt", "2a", 0, 0.3974, 0.7363], ["Pt", "2a", 0, 0.8329, 0.7783], ["Sn", "2a", 0, 0.1483, 0.5076], ["Sn", "2a", 0, 0.6197, 0.4832]], "relaxed_in": "r²SCAN", "starting_structure": "a calculated one from the Open Quantum Materials Database"}, "ground_state": {"method": "r²SCAN", "program": "dft", "energy_above_hull_meV_per_atom": 44, "magnetic_order": "none"}, "notes_on_the_results": {"notes": ["Without the coupling, neither edge is a threefold level that lies clear of the other bands, so no split-off energy is given.", "Spins at the valence edge: the band's two branches lie 131 meV apart, with their spins along [0 1 0]. The edge is a valley away from the k-points at which time reversal makes them meet, so it has no linear coefficient. Of such points the band comes nearest to the edge at Γ, 97 meV lower, near which its branches part by 2αk, with α of 0.32 eV Å along [1 0 0] and next to nothing across it.", "Spins at the conduction edge: the band's two branches lie 54 meV apart. The edge lies 0.058 Å⁻¹ from the zone-boundary point k = (0.5, 0, 0), where time reversal makes them meet, and 12 meV lower than the band there. Near that point they part by 2αk, with a linear coefficient α of 0.45 eV Å along [1 0 0], 0.22 along [0 0 1], and next to nothing at right angles to both. The spins keep mostly to one axis, along [0 1 0]. Their component along it makes up 100% of their squared length, with each direction of k weighted by its splitting squared. But the spin–orbit field that splits the branches keeps less to one axis than the spins do, since they follow it more fully along some axes than along others. The field's share, which is the largest α² over the sum of α² along α's three principal axes, is 80%, and counts as the overall share. Rashba's pattern makes up 50% of the spins' squared length, with the same weights."]}, "run_times": {"this_property": ["r²SCAN+SOC single point with band energies (12 atoms, 48 k-points, with a search for the band edges over many further k-points): 79 s on 16 vCPUs (Intel Xeon)."]}}